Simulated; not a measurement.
{"formula": "Sc3ZrSn", "space_group": "P2_1/m", "property": "plasma frequency and Fermi velocity", "method": {"name": "r²SCAN", "program": "The DFT code and BoltzTraP2 26.3.1", "known_error": "In our tests on 28 metals, its plasma frequencies missed the measured ones by 13% in the median and were mostly too high, most of all in the magnets Fe and FeSn, at 1.7 and 2.6 times the measured."}, "notes": ["BoltzTraP2 interpolated the bands from 7142 irreducible k-points. The sums over the Fermi surface are at 300 K, without spin–orbit coupling. The plasma frequency is Drude's, unscreened. All electrons are taken to have one mean free path λ, which isn't calculated. Correlations that make electrons heavier are left out.", "These are the figures of the magnetic order that is given, and can change much with that order."], "caution": "The crystal's structure or ground state is in some doubt; see the notes after the results.", "structure": {"cell": {"a": 5.67, "b": 5.084, "c": 8.306, "beta": 106.75}, "sites": [["Sc", "2e", 0.1404, 0.25, 0.0955], ["Sc", "2e", 0.3332, 0.25, 0.4926], ["Sc", "2e", 0.7537, 0.25, 0.2838], ["Zr", "2e", 0.5057, 0.25, 0.887], ["Sn", "2e", 0.9178, 0.25, 0.6913]], "relaxed_in": "r²SCAN", "starting_structure": "a calculated one from the Alexandria database"}, "values": {"plasma_frequency_eV": 1.43, "rms_fermi_velocity_1e5_m_per_s": 1.67, "resistivity_times_mean_free_path_1e-16_ohm_m2": 44.0, "lowest_plasma_frequency_eV": 1.19, "highest_plasma_frequency_eV": 1.54, "resistivity_times_mean_free_path_along_best_axis_1e-16_ohm_m2": 38.1, "resistivity_times_mean_free_path_along_worst_axis_1e-16_ohm_m2": 63.3}, "ground_state": {"method": "r²SCAN", "program": "dft", "energy_above_hull_meV_per_atom": 55, "magnetic_order": "antiferromagnetic", "kind_of_order_is_decided_in_this_method": false}, "notes_on_the_results": {"notes": ["The plasma frequency is 1.54 eV at 8° from [10−1], 1.53 along b and 1.19 at 21° from the normal to the bc plane, with a root mean square of 1.43. On their own k-mesh, these sums have 0.64 states per eV and atom at the Fermi level.", "The resistivity times λ is 38.1 × 10⁻¹⁶ Ω m² at 8° from [10−1], 38.3 along b and 63.3 at 21° from the normal to the bc plane, with a harmonic mean of 44.0.", "The remaining notes are on the crystal's structure and ground state.", "The magnetic order is undecided, since the lowest states are too close to rank with confidence. DFT often gives a metal weak moments that the real one lacks, so this one's may not be real."]}, "run_times": {"this_property": ["r²SCAN single point with band energies, 29 runs (20 atoms, 240 k-points, spin-polarised): from 88 s (bands at 53 k-points) to 3.9 min (bands at 320 k-points) on 16 vCPUs, summing to 81 min.", "BoltzTraP2, band interpolation and Boltzmann transport, 5 runs (20 atoms, 28 bands): from 4 s (350 irreducible k-points) to 57 s (2,522 irreducible k-points) on 4 vCPUs (AMD EPYC), summing to 82 s.", "BoltzTraP2, band interpolation and Boltzmann transport (20 atoms, 28 bands, 7,142 irreducible k-points): 2.4 min on 32 vCPUs (Intel Xeon).", "Together these used 23 vCPU-hours."]}}